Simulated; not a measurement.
{"formula": "ZrPtSi", "space_group": "Pnma", "property": "Seebeck coefficient against doping and temperature", "of": {"carriers": "holes"}, "method": {"name": "Boltzmann equation at a constant relaxation time, on r²SCAN's bands with spin–orbit coupling", "program": "The DFT code and BoltzTraP2 26.3.1", "known_error": "In our tests on six undoped semimetals at 300 K, it had the wrong sign in four, and missed the measured coefficients by 9 to 177 μV/K. In later tests with the DFT code on ScAs and WSi₂, whose bands overlap by over 1 eV, it had the right signs, and missed their small coefficients by up to 7 μV/K. Our only test on a doped crystal whose bands overlap by over 0.1 eV in r²SCAN was Cu₃SbSe₄, which is really a semiconductor, and there it missed measured coefficients by up to 340 μV/K."}, "notes": ["BoltzTraP2 interpolated the bands from 715 k-points that symmetry leaves distinct, and misses further points near the edges by about 3 meV.", "Each mass is that of one parabolic band with as many holes and the same conductivity or Seebeck coefficient. Those are of the holes alone, and count the undoped crystal's own among them.", "The values without an axis are for grains of all orientations side by side.", "While one sign of carrier conducts, the coefficient depends on how the relaxation time changes with energy, and not on its length. The second set of values has scattering in proportion to the density of states, which in doped crystals missed measurements by more, nearly always falling short, and sometimes had the wrong sign. Among undoped semimetals it had the measured sign in CoSi, NbP, NbAs, TaAs and ScAs, but on r²SCAN's bands not in Fe₂VAl.", "Doping only moves the Fermi level in the static crystal's bands, which is crude at 10²¹ per cm³. Phonon drag and polarons are left out, and whether the crystal can be so doped or so heated isn't calculated."], "caution": "Some of these results are doubtful; see the notes after them.", "values": {"net_doping_per_cm3": [1e+18, 1e+19, 1e+20, 1e+21], "seebeck_coefficient_microvolt_per_K": {"300 K": [-14, -13, 3, 53], "600 K": [-12, -11, 0, 59], "900 K": [-19, -18, -11, 44]}, "seebeck_coefficient_with_scattering_by_density_of_states_microvolt_per_K": {"300 K": [-37, -37, -43, -13], "600 K": [-46, -46, -50, -47], "900 K": [-41, -41, -44, -54]}, "seebeck_coefficient_by_axis_microvolt_per_K": {"a": {"300 K": [31, 32, 44, 54], "600 K": [58, 59, 68, 77], "900 K": [44, 45, 53, 79]}, "b": {"300 K": [-23, -22, -14, 43], "600 K": [-30, -29, -21, 48], "900 K": [-31, -30, -24, 36]}, "c": {"300 K": [-40, -38, -12, 63], "600 K": [-35, -34, -22, 54], "900 K": [-45, -44, -37, 21]}}, "conductivity_over_relaxation_time_1e18_per_ohm_m_s": {"300 K": [20, 20, 20, 35], "600 K": [26, 26, 26, 34], "900 K": [33, 32, 32, 36]}, "conductivity_over_relaxation_time_by_axis_1e18_per_ohm_m_s": {"a": {"300 K": [15, 15, 16, 38], "600 K": [17, 18, 19, 34], "900 K": [22, 22, 22, 32]}, "b": {"300 K": [29, 29, 27, 34], "600 K": [36, 36, 34, 38], "900 K": [44, 44, 43, 43]}, "c": {"300 K": [17, 17, 15, 33], "600 K": [25, 25, 24, 30], "900 K": [32, 32, 32, 32]}}, "undoped_seebeck_coefficient_microvolt_per_K": {"300 K": -15, "600 K": -12, "900 K": -19}, "undoped_seebeck_coefficient_with_scattering_by_density_of_states_microvolt_per_K": {"300 K": -37, "600 K": -46, "900 K": -41}, "undoped_seebeck_coefficient_by_axis_microvolt_per_K": {"a": {"300 K": 31, "600 K": 58, "900 K": 44}, "b": {"300 K": -23, "600 K": -30, "900 K": -31}, "c": {"300 K": -40, "600 K": -35, "900 K": -45}}, "undoped_conductivity_over_relaxation_time_1e18_per_ohm_m_s": {"300 K": 20, "600 K": 26, "900 K": 33}, "undoped_conductivity_over_relaxation_time_by_axis_1e18_per_ohm_m_s": {"a": {"300 K": 15, "600 K": 17, "900 K": 22}, "b": {"300 K": 29, "600 K": 36, "900 K": 44}, "c": {"300 K": 17, "600 K": 25, "900 K": 32}}, "undoped_carriers_of_each_sign_per_cm3": {"300 K": 1.4e+20, "600 K": 2.4e+20, "900 K": 4.1e+20}, "fermi_level_below_the_valence_band_top_eV": {"300 K": [0.16, 0.16, 0.18, 0.28], "600 K": [0.14, 0.14, 0.16, 0.26], "900 K": [0.13, 0.13, 0.14, 0.23]}, "conductivity_mass_in_electron_masses": {"300 K": [0.51, 0.52, 0.57, 0.84], "600 K": [0.71, 0.71, 0.75, 1.0], "900 K": [0.99, 0.99, 1.0, 1.2]}, "seebeck_mass_in_electron_masses": {"300 K": [0.87, 0.89, 1.2, 2.2], "600 K": [1.4, 1.4, 1.5, 1.9], "900 K": [1.6, 1.6, 1.7, 1.8]}, "highest_power_factor_over_relaxation_time_1e10_W_per_m_K2_s": {"300 K": 10, "600 K": 12, "900 K": 7.0}, "doping_at_that_power_factor_per_cm3": {"300 K": 9e+20, "600 K": 1e+21, "900 K": 1e+21}, "seebeck_coefficient_at_that_power_factor_microvolt_per_K": {"300 K": 56, "600 K": 59, "900 K": 44}, "overlap_of_these_bands_eV": 0.28}, "structure": {"cell": {"a": 6.629, "b": 3.912, "c": 7.567}, "sites": [["Zr", "4c", 0.024, 0.25, 0.1781], ["Pt", "4c", 0.1453, 0.25, 0.5647], ["Si", "4c", 0.2641, 0.25, 0.8785]], "relaxed_in": "r²SCAN", "starting_structure": "a measured one from the Crystallography Open Database"}, "ground_state": {"method": "r²SCAN", "program": "dft", "energy_above_hull_meV_per_atom": 0, "magnetic_order": "none"}, "notes_on_the_results": {"notes": ["The undoped crystal's own electrons and holes change the coefficient by 10 μV/K or more up to 10²¹ per cm³ at 300 K, up to 10²¹ at 600 K and up to 10²¹ at 900 K, and the second set's often at heavier doping and lower temperature too. Those values, of which some even have their sign reversed, hang on the overlap, and on giving electrons and holes the same relaxation time. HSE06 gives these bands no gap.", "The bands have an overlap of 0.28 eV, against an overlap of 0.36 eV without spin–orbit coupling. A narrow gap or an overlap can change much with the method, and these results with it.", "Within 0.3 eV of their top, the valence bands have maxima at a point near k = (0.4, 0, 0) (2 valleys), at a point near k = (0, 0, 0.35) (2 valleys, 0.20 eV lower) and at a point near k = (0.32, 0.14, 0.31) (8 valleys, 0.20 eV lower). Here k is in the reciprocal axes of the conventional cell. Valleys with a barrier of under 15 meV between them count as one.", "If the real crystal has a gap, even HSE06 may leave it too narrow or closed, since the structure was relaxed without one, which can move the bonds that set it.", "The undoped values hang on the overlap, and the coefficient above all on the assumption that electrons and holes have the same relaxation time.", "The highest power factor is sought among the dopings of 10¹⁷ to 10²¹ per cm³ that give the coefficient the carriers' own sign, and leave the Fermi level within 0.5 eV of the overlap. At 600 and 900 K it is still rising at one of those limits. At 300, 600 and 900 K its coefficient is under 100 μV/K in size, so the carriers' own conduction of heat would leave a poor thermoelectric."]}, "run_times": {"this_property": ["r²SCAN+SOC single point with band energies, 4 runs (12 atoms, 270 k-points): from 26 s (bands at 45 k-points) to 69 s (bands at 253 k-points) on 16 vCPUs (AMD EPYC), summing to 3.7 min.", "BoltzTraP2, band interpolation and Boltzmann transport (12 atoms, 11 bands, 715 irreducible k-points): 20 s on 4 vCPUs (Intel Xeon).", "BoltzTraP2, band interpolation and search for valleys (12 atoms, 11 bands, 715 irreducible k-points): 16 s on 4 vCPUs (Intel Xeon).", "Together these used 62 vCPU-minutes."]}}